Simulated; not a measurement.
{"formula": "CaNb2O6", "space_group": "Pbam", "property": "band gap under pressure", "method": {"name": "r²SCAN, from cells of slightly less and more volume with the shape and atoms relaxed, at 0 K", "program": "dft", "known_error": "In our tests of r²SCAN on nine mostly stiff crystals without moments, the gap's dE/d ln V was on average 1.0 eV from the measured one and its dE/dP 7 meV per GPa, though a soft crystal's error per GPa can be many times that."}, "notes": ["The remaining notes are on the crystal's structure and ground state.", "In a wide-gap oxide of Ti, V, Nb, Ta, Mo or W, the gap in r²SCAN is typically 0 to 15% below the measured edge of absorption, by our tests."], "caution": "Some of these results are doubtful; see the notes after them.", "structure": {"cell": {"a": 5.53, "b": 11.225, "c": 3.792}, "sites": [["Ca", "2a", 0, 0, 0], ["Nb", "4h", 0.0399, 0.3578, 0.5], ["O", "4g", 0.1126, 0.3764, 0], ["O", "4h", 0.1068, 0.7888, 0.5], ["O", "4h", 0.2322, 0.5375, 0.5]], "relaxed_in": "r²SCAN", "starting_structure": "a guess, made by putting other elements into another crystal's structure, and relaxing or resizing it with learned potentials"}, "values": {"gap_slope_with_pressure_meV_per_GPa": 5.3, "gap_slope_with_log_volume_eV": -0.61, "least_direct_gap_slope_with_log_volume_eV": 0.98, "hydrostatic_bulk_modulus_GPa": 115}, "ground_state": {"method": "r²SCAN", "program": "dft", "energy_above_hull_meV_per_atom": 61, "band_gap_eV": 3.16, "magnetic_order": "none"}, "notes_on_the_results": {"notes": ["With 2% less and more volume (steps of 0.02 in ln V), and the shape and atoms relaxed, the pressure changes by +2.47 and −2.15 GPa, which is a bulk modulus of 115 GPa. Each 1% of volume changes a by 0.24%, b by 0.64% and c by 0.12%.", "The r²SCAN gap changes by +15 meV when squeezed and by −10 meV when stretched, so dE/d ln V is −0.61 eV and dE/dP is 5.3 meV per GPa.", "The least direct gap changes by −21 meV when squeezed and by +18 meV when stretched, so its dE/d ln V is 0.98 eV and its dE/dP is −8.5 meV per GPa.", "A slope of under 1 eV in the volume is within the method's error, so even its sign is unsure.", "The remaining notes are on the crystal's structure and ground state.", "The crystal lies 61 meV per atom above another structure of this formula, a measured one (COD 9000191) in space group Pbcn."]}, "run_times": {"this_property": ["r²SCAN relaxation in a fixed cell, 8 runs (18 atoms, 180 k-points): from 12 s (5 steps) to 28 s (6 steps) on 16 vCPUs, summing to 2.1 min.", "r²SCAN single point with band energies, 3 runs (18 atoms, bands at 38 k-points): from 26 s to 27 s (both of those: 40 k-points) on 4 vCPUs (Intel Xeon), summing to 80 s.", "Together these used 39 vCPU-minutes."]}}